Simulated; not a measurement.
{"formula": "NaBi3O4Br2", "space_group": "Amm2", "property": "spin–orbit splittings at the band edges", "method": {"name": "r²SCAN with spin–orbit coupling", "program": "dft", "known_error": "In our tests on 11 semiconductors with no atom heavier than tellurium, r²SCAN's split-off energies were typically 5% under the measured ones (in Carrier and Wei, arXiv:cond-mat/0403409), while its gaps are usually too narrow, and its spin splittings have had only one test against measurement (Sakano et al., arXiv:1205.3005)."}, "notes": ["The bands, and so the gap, were made self-consistent with spin–orbit coupling, with no atom moved.", "Coordinates of k are in the reciprocal axes of the conventional cell.", "The remaining notes are on the crystal's structure and ground state.", "With spin–orbit coupling a gap in r²SCAN is usually too narrow, so it needn't be nearer the real one than the gap without."], "structure": {"cell": {"a": 5.561, "b": 5.571, "c": 12.694}, "sites": [["Na", "2a", 0, 0, 0], ["Bi", "2a", 0, 0, 0.3173], ["Bi", "2b", 0.5, 0, 0.4933], ["Bi", "2b", 0.5, 0, 0.818], ["O", "8f", 0.2579, 0.2414, 0.4026], ["Br", "2a", 0, 0, 0.6578], ["Br", "2b", 0.5, 0, 0.1485]], "relaxed_in": "r²SCAN", "starting_structure": "a calculated one from the Materials Project"}, "values": {"r²SCAN_gap_without_the_coupling_eV": 2.71, "r²SCAN_gap_with_the_coupling_eV": 2.23, "valence_top_at": "near k = (0.5, 0.4, 1)", "conduction_bottom_at": "near k = (0.07, 0, 1)", "valence_spin_splitting_meV": 13, "conduction_spin_splitting_meV": 270, "conduction_spin_splitting_coefficient_α_eV_Å": 1.7}, "ground_state": {"method": "r²SCAN", "program": "dft", "energy_above_hull_meV_per_atom": 0, "magnetic_order": "none"}, "notes_on_the_results": {"notes": ["Without the coupling, neither edge is a threefold level that lies clear of the other bands, so no split-off energy is given.", "Spins at the valence edge: the band's two branches lie 13 meV apart, with their spins along [1 0 0]. The edge is a valley away from the k-points at which time reversal makes them meet, so it has no linear coefficient.", "Spins at the conduction edge: the band's two branches lie 271 meV apart. The edge lies 0.082 Å⁻¹ from the zone-boundary point k = (0, 0, 1), where time reversal makes them meet, and 70 meV lower than the band there. Near that point they part by 2αk, with a linear coefficient α of 1.68 eV Å along [1 0 0], 1.50 along [0 1 0], and next to nothing at right angles to both. The spins circle round the point at right angles to k, in Rashba's pattern. Their component along any one axis makes up at most 59% of their squared length, with each direction of k weighted by its splitting squared. But the spin–orbit field that splits the branches keeps less to one axis than the spins do, since they follow it more fully along some axes than along others. The field's share, which is the largest α² over the sum of α² along α's three principal axes, is 56%, and counts as the overall share. Rashba's pattern makes up 99% of the spins' squared length, with the same weights.", "The remaining notes are on the crystal's structure and ground state.", "Without spin–orbit coupling, a wide gap in r²SCAN of an oxide of Bi is typically within about 10% of the measured edge of absorption."]}, "run_times": {"this_property": ["r²SCAN+SOC single point with band energies (10 atoms, 48 k-points, with a search for the band edges over many further k-points): 38 s on 16 vCPUs (AMD EPYC)."]}}